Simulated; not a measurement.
{"formula": "Ta4NbMo5", "space_group": "P4/mmm", "property": "orbital make-up of the electronic states", "method": {"name": "r²SCAN, with Löwdin's projections of the states", "program": "our DFT code", "known_error": "In our tests on 61 crystals, our DFT code and VASP agreed within 0.05 eV on a centre and 1 point on a share nine times in ten, but another choice of orbitals often changes a share by 10 to 60% of itself, and typically moves a centre by 0.1 eV, or by 0.3 for an early metal's d and 0.7 for a metal's p."}, "notes": ["Our DFT code projects the states on free atoms' orbitals, made orthogonal by Löwdin's method, and our own script averages over energy, so counts and shares are approximate.", "A shell's centre is the mean energy of the middle 80% of its filled states, over all its element's atoms, and its marks are the means around their 10% and 90% points. Its count includes its share of the bonds, so a formally empty shell has one too.", "Energies are from the Fermi level, and states are counted down to −17 eV. A shell may have gaps between its marks, so its centre is a mean and needn't be a level. Weight in a distant band can pull a mark far out, and the centre too.", "Densities of states are of both spins, and are converged to about 5%, except beside narrow peaks and in dips. Those at the Fermi level are averaged over about 0.1 eV, so beside a steep edge they take in its tail.", "The rest of the states lies in shells that aren't named, such as most elements' outer s, or in no orbital, as between the atoms. Most metals' empty p shells aren't projected on, so their neighbours' counts and shares take in part of that weight.", "These states are calculated without spin–orbit coupling, which would split Ta 5d."], "structure": {"cell": {"a": 3.215, "c": 16.088}, "sites": [["Ta", "2g", 0, 0, 0.2002], ["Ta", "2g", 0, 0, 0.4], ["Nb", "1a", 0, 0, 0], ["Mo", "1d", 0.5, 0.5, 0.5], ["Mo", "2h", 0.5, 0.5, 0.0999], ["Mo", "2h", 0.5, 0.5, 0.3]], "relaxed_in": "r²SCAN", "starting_structure": "a calculated one from the Alexandria database"}, "values": {"filled_shells": {"Ta 5d": {"electrons_per_atom": 3.9, "centre_eV": -2.06, "lower_mark_eV": -3.9, "upper_mark_eV": -0.5}, "Nb 4d": {"electrons_per_atom": 4.2, "centre_eV": -2.04, "lower_mark_eV": -3.8, "upper_mark_eV": -0.5}, "Mo 4d": {"electrons_per_atom": 5.3, "centre_eV": -1.98, "lower_mark_eV": -3.9, "upper_mark_eV": -0.5}}, "states_at_the_fermi_level_per_eV_per_atom": 0.59, "mean_states_per_eV_per_atom_in_ranges_from_the_fermi_level": {"−1.5 to 0 eV": 1.28, "−0.3 to 0 eV": 0.83, "0 to 0.3 eV": 0.52, "0 to 1.5 eV": 0.41}, "shares_at_the_fermi_level_percent": {"Mo 4d": 47, "Ta 5d": 25, "Nb 4d": 7, "the rest": 21}, "states_at_the_fermi_level_per_eV_per_atom_of_its_element": {"Ta 5d": 0.37, "Nb 4d": 0.4, "Mo 4d": 0.56}}, "ground_state": {"method": "r²SCAN", "program": "our DFT code", "energy_above_hull_meV_per_atom": 3, "magnetic_order": "none"}, "notes_on_the_results": {"notes": ["Within 1.5 eV of the Fermi level the density of states, per eV and atom and averaged over about 0.1 eV, is highest (1.80) at −0.70 eV. It stays above half of that from −2.33 to −0.18 eV, which reaches beyond those 1.5 eV. Within 1.5 eV of the Fermi level it is lowest (0.23) at +1.20 eV."]}, "run_times": {"this_property": ["Our DFT code, r²SCAN single point with density of states (10 atoms, 363 k-points, 1,600-point k-mesh for the density of states): 17 s on 16 vCPUs (AMD EPYC)."]}}